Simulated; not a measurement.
{"formula": "BaZnIn2Ge", "space_group": "Imm2", "property": "electric field gradients and quadrupole couplings", "method": {"name": "r²SCAN", "program": "dft", "known_error": "In our tests on 74 crystals, 83 quadrupole couplings of various elements lay typically 10% from the measured ones, and within 25% four times in five, though small ones can be far off."}, "notes": ["The gradients are for atoms at rest. Vzz is the tensor's principal value of largest size. A coupling is the size of eQVzz/h, for the isotope's tabulated quadrupole moment Q (Stone, IAEA, INDC(NDS)-0833, 2021). A site's number counts its element's sites in the structure's order.", "Spin–orbit coupling is left out, which can move the gradients at and beside In. In our tests it moved some heavy elements' by next to nothing, and Bi's in Bi₂Se₃ by over half."], "caution": "Some of these results are doubtful; see the notes after them.", "values": {"sites": {"Ba": {"Vzz_1e21_V_per_m2": 3.84, "asymmetry": 0.01, "isotope": "137Ba", "quadrupole_coupling_size_MHz": 21.9, "highest_NQR_line_MHz": 11.0}, "Zn": {"Vzz_1e21_V_per_m2": -2.48, "asymmetry": 0.7, "isotope": "67Zn", "quadrupole_coupling_size_MHz": 7.32, "highest_NQR_line_MHz": 2.03}, "In1": {"Vzz_1e21_V_per_m2": 2.19, "asymmetry": 0.69, "Vzz_axis": "along c (towards a neighbouring Ge)", "isotope": "115In", "quadrupole_coupling_size_MHz": 40.9, "highest_NQR_line_MHz": 6.54}, "In2": {"Vzz_1e21_V_per_m2": -7.31, "asymmetry": 0.86, "Vzz_axis": "along c", "isotope": "115In", "quadrupole_coupling_size_MHz": 137, "highest_NQR_line_MHz": 21.3}, "Ge": {"Vzz_1e21_V_per_m2": -2.92, "asymmetry": 0.37, "isotope": "73Ge", "quadrupole_coupling_size_MHz": 13.9, "highest_NQR_line_MHz": 2.28}}}, "structure": {"cell": {"a": 4.755, "b": 4.848, "c": 11.329}, "sites": [["Ba", "2a", 0, 0, 0], ["Zn", "2b", 0, 0.5, 0.257], ["In", "2a", 0, 0, 0.6254], ["In", "2b", 0, 0.5, 0.7586], ["Ge", "2a", 0, 0, 0.3863]], "relaxed_in": "r²SCAN", "starting_structure": "a calculated one from the Alexandria database"}, "ground_state": {"method": "r²SCAN", "program": "dft", "energy_above_hull_meV_per_atom": 72, "magnetic_order": "none"}, "notes_on_the_results": {"notes": ["By Löwdin's projections, In1's p orbital along the axis of Vzz holds 0.73 electrons, and the two across it 0.86 each on average; In2's p orbital along the axis of Vzz holds 0.72 electrons, and the two across it 0.69 each on average. These counts move charge from anions to cations, so they compare only between sites with like neighbours, and to about 0.03 electron. In our tests an imbalance of under 0.2 electron followed the gradient poorly.", "At Ba, Zn and Ge, a coarser mesh of k-points may change the gradient by up to a quarter, or by 0.04 × 10²¹ V/m² where it is small.", "Where the asymmetry is near 1, Vzz's sign and axis say little."]}, "run_times": {"this_property": ["r²SCAN single point with electric field gradients (5 atoms, 3,200 k-points): 26 s on 16 vCPUs (Intel Xeon).", "r²SCAN single point with electric field gradients (5 atoms, 1,600 k-points): 82 s on 4 vCPUs (Intel Xeon).", "r²SCAN single point (5 atoms, 768 k-points): 59 s on 4 vCPUs (Intel Xeon).", "Together these used 16 vCPU-minutes."]}}